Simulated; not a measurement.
{"formula": "Bi5O7F", "space_group": "P-1", "property": "orbital make-up of the electronic states", "method": {"name": "r²SCAN+rVV10, with Löwdin's projections of the states", "program": "our DFT code", "known_error": "In our tests on 61 crystals, our DFT code and VASP agreed within 0.05 eV on a centre and 1 point on a share nine times in ten, but another choice of orbitals often changes a share by 10 to 60% of itself, and typically moves a centre by 0.1 eV, or by 0.3 for an early metal's d and 0.7 for a metal's p."}, "notes": ["Our DFT code projects the states on free atoms' orbitals, made orthogonal by Löwdin's method, and our own script averages over energy, so counts and shares are approximate.", "A shell's centre is the mean energy of the middle 80% of its filled states, over all its element's atoms, and its marks are the means around their 10% and 90% points. Its count includes its share of the bonds, so a formally empty shell has one too.", "What a shell has below the lowest energy that is counted, as in the 2s bands of N, O and F, is left out, so its count can be short.", "Energies are from the valence-band top, and states are counted down to −12 eV, or −17 for Bi 6s. A shell may have gaps between its marks, so its centre is a mean and needn't be a level. Weight in a distant band can pull a mark far out, and the centre too.", "The shares of the highest filled and the lowest empty state are means over any states that are degenerate with them. Those within 0.3 eV can differ, since a flatter band nearby can outweigh that state.", "The rest of the states lies in shells that aren't named, such as most elements' outer s, or in no orbital, as between the atoms.", "These states are calculated without spin–orbit coupling, which would split Bi 6p.", "The remaining notes are on the crystal's structure and ground state.", "Without spin–orbit coupling, a wide gap in r²SCAN+rVV10 of an oxide of Bi is typically within about 10% of the measured edge of absorption.", "With spin–orbit coupling a gap in r²SCAN+rVV10 is usually too narrow, so it needn't be nearer the real one than the gap without."], "caution": "The crystal's structure or ground state is in some doubt; see the notes after the results.", "structure": {"cell": {"a": 4.218, "b": 8.771, "c": 12.374, "alpha": 75.15, "beta": 87.28, "gamma": 86.99}, "sites": [["Bi", "2i", 0.2188, 0.0691, 0.3578], ["Bi", "2i", 0.2693, 0.6649, 0.5273], ["Bi", "2i", 0.2037, 0.2508, 0.7189], ["Bi", "2i", 0.243, 0.4358, 0.1441], ["Bi", "2i", 0.2326, 0.8646, 0.9212], ["O", "2i", 0.1817, 0.3316, 0.3161], ["O", "2i", 0.1889, 0.0014, 0.748], ["O", "2i", 0.2446, 0.8932, 0.5504], ["O", "2i", 0.2097, 0.2872, 0.5406], ["O", "2i", 0.2289, 0.6165, 0.9056], ["O", "2i", 0.3028, 0.7564, 0.3419], ["O", "2i", 0.2934, 0.1953, 0.1335], ["F", "2i", 0.5387, 0.8685, 0.0971]], "relaxed_in": "r²SCAN+rVV10", "starting_structure": "a calculated one from the Alexandria database"}, "values": {"filled_shells": {"Bi 6s": {"electrons_per_atom": 1.7, "centre_eV": -8.17, "lower_mark_eV": -10.0, "upper_mark_eV": -1.0}, "Bi 6p": {"electrons_per_atom": 1.4, "centre_eV": -3.35, "lower_mark_eV": -5.0, "upper_mark_eV": -1.0}, "O 2p": {"electrons_per_atom": 5.0, "centre_eV": -2.36, "lower_mark_eV": -5.7, "upper_mark_eV": -0.6}, "F 2p": {"electrons_per_atom": 5.7, "centre_eV": -3.23, "lower_mark_eV": -4.7, "upper_mark_eV": -1.8}}, "shares_within_0.3_eV_of_the_valence_band_top_percent": {"O 2p": 76, "Bi 6s": 14, "Bi 6p": 7, "F 2p": 1, "the rest": 2}, "shares_within_0.3_eV_of_the_conduction_band_bottom_percent": {"Bi 6p": 66, "O 2p": 14, "Bi 6s": 5, "F 2p": 1, "the rest": 14}, "shares_of_the_highest_filled_state_percent": {"O 2p": 77, "Bi 6s": 14, "Bi 6p": 6, "F 2p": 1, "the rest": 2}, "shares_of_the_lowest_empty_state_percent": {"Bi 6p": 68, "O 2p": 12, "Bi 6s": 5, "F 2p": 1, "the rest": 14}}, "ground_state": {"method": "r²SCAN+rVV10", "program": "our DFT code", "energy_above_hull_meV_per_atom": 47, "magnetic_order": "none"}, "notes_on_the_results": {"notes": ["The remaining notes are on the crystal's structure and ground state.", "The crystal's relaxation moved far from the starting structure."]}, "run_times": {"this_property": ["Our DFT code, r²SCAN+rVV10 single point with density of states (26 atoms, 54 k-points, 455-point k-mesh for the density of states): 2.0 min on 16 vCPUs (AMD EPYC)."]}}